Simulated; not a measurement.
{"title": "SiH₂(g) + H* → SiH₃*, at a surface C atom at a step's edge on H-covered 4H-SiC(0001) with bilayer steps", "sort": "insertion in a surface bond", "process": "epitaxy on 4H-SiC from the vapour, or its doping, pretreatment or contamination", "equation": "SiH₂(g) + H* → SiH₃*", "surface": "H-covered 4H-SiC(0001) with bilayer steps: the face that ends in Si, with a strip of the top bilayer, four zigzag chains wide, that runs along ⟨11-20⟩ and repeats every eight. The slab is two atomic layers thinner between the strips. The site is at the edge that ends in atoms with one dangling bond each. At the other edge, a top atom of Si is bonded to the lower terrace, and one of C bears two H. The terraces are far narrower than an off-axis wafer's, and only one of the polytype's two sorts of bilayer is on top. Each dangling bond bears H. The site is a surface C atom at a step's edge. In the equation, * marks a group on the surface.", "molecules": ["silylene"], "series": [{"series": "insertion in a surface bond, as the face changes (reaction: SiH₂(g) + H* → SiH₃*; crystal: 4H-SiC; cover of the other sites: H)", "what_changes": "the face", "here": "(0001) with bilayer steps, at a surface C atom at a step's edge"}, {"series": "insertion in a surface bond, as the reaction changes (crystal: 4H-SiC; face: (0001) with bilayer steps; cover of the other sites: H; at a surface C atom at a step's edge)", "what_changes": "the reaction", "here": "SiH₂(g) + H* → SiH₃*"}], "method": {"slab": "The slab has 6 atomic layers, and was built at the bulk's r²SCAN+rVV10 lattice constants. Its lowest two layers are held, as is the underside's ending of H. The top's reconstruction and cover were chosen, and weren't tested against others. For this record DFT relaxed all but the 96 held atoms of the slab's 224 (Si₈₀C₈₀H₆₄), in a periodic cell of 12.30 by 21.30 Å at 90° (2.62 nm²) that is 22.5 Å high.", "dft": "Plane-wave PAW DFT in our DFT code, with a cutoff of 510 eV (around which the plane waves fade out), the single k-point (0.25, 0.25), Gaussian smearing of 0.02 eV and a dipole correction. Each gas is one molecule in a box, at the same cutoff. Structures were converged on r²SCAN+rVV10's own forces, to 0.03 eV/Å unless a doubt says otherwise, by our optimiser, in which a learned potential only chooses the next point. Each energy is then a single point with a search for lower electronic states, magnetic ones included. The values in HSE06-D3(BJ), rev-vdW-DF2, RPBE and ωB97M-V are such single points on r²SCAN+rVV10's structures, and not those methods' own minima or saddles. RPBE has no dispersion term, so can put a state that dispersion binds, as it does a large adsorbed molecule, far too high.", "search": "Paths were searched with the potential PET-MAD (PET-MAD-S 1.6, learned from r²SCAN without spin), with D3(BJ) added. From 1 choice of reacting atoms it relaxed 106 poses with the bonds half made, tried to climb from 12 of them to saddles, and drove the bonds from 10 other starts, and found 5 paths, repeats included. 2 of the lowest paths were then tried in DFT. The record gives one that runs downhill from the gas if there is one, and otherwise the lowest, preferring those without side reactions. Each saddle has a negative curvature in DFT, and was followed down on both sides. A lower path, or another reaction altogether, may exist. Any barrier between the gas and the path's start wasn't searched for in DFT.", "clusters": "A value “on a cluster” is the slab's in ωB97M-V, plus the named method's less ωB97M-V's on C3H16Si4, which is cut from each structure around the reacting atoms, with H on its 10 cut bonds. A gas is its own cluster. Those runs are our DFT code's, all-electron and scalar-relativistic, with the functionals in x2c-TZVPPall with added diffuse functions, and with no counterpoise correction. CCSD(T) is on restricted Hartree–Fock orbitals, with a frozen core and frozen natural orbitals, in x2c-TZVPPall, and MP2 adds the step to x2c-QZVPPall with diffuse functions, without extrapolating. Whatever the cluster leaves out, such as most of a molecule's binding by dispersion, stays the hybrid's. As a test of the cut, the change from r²SCAN+rVV10 to ωB97M-V in the barrier differs by 0.00 eV between cluster and slab, or 0% of that value.", "zero_point_terms": "They are harmonic, from the vibrations of 10 atoms at and around the reacting bonds, with all the others held. Each is for r²SCAN+rVV10's own states, and needn't suit a method whose value is between others.", "warnings": "The optimiser's points go through the program's interface for dynamics, which can warn of a trajectory's energy whenever the search jumps to an unrelated structure. A real change of electronic state at a given structure shows against its single point, and is then listed as a doubt."}, "known_errors": ["This sort of step hasn't been checked against measurements. Where 17 of our saddles' energies from the gas were set against experiments, mostly for small molecules on silicon and metals, r²SCAN+rVV10 was off by 0.38 eV on average (70% of their mean size), and too low in 16. On the same structures the error was 0.30 eV (55%) in rev-vdW-DF2, 0.28 eV (51%) in RPBE.", "In 94 random steps of this kind, a second search with two to four times the tries found a path more than 0.1 eV lower, or one with no barrier, in 6, where barriers averaged 1.0 eV. Six slower ones hadn't ended, and neither search can find a mechanism that wasn't among its routes.", "On our structures, mostly of non-metals, VASP's single points repeated 133 of r²SCAN+rVV10's barriers to 0.008 eV on average (1% of their mean size), and 159 reaction energies to 0.012 eV (1%). A finer k-mesh moved such values by under 0.01 eV on average (under 1%), and by 0.17 eV at most.", "Energies are electronic ones, extrapolated to no smearing, with no zero-point, thermal or entropy terms and no spin–orbit coupling. They hold for this slab and coverage, and the slab's size wasn't varied for this case."], "doubts": ["Some of these results are doubtful; see the notes after them."], "reacting_bonds": {"site_and_mechanism": "the Si atom enters the C–H bond", "bonds_to_form": ["Si225–C30", "Si225–H223"], "bonds_to_break": ["C30–H223"]}, "outcome": "One saddle was found on the path.", "values": [{"quantity": "barrier", "definition": "The energy of the saddle less that of the path's start.", "eV": {"r²SCAN+rVV10": 0.6, "CCSD(T) on a cluster": 0.84, "HSE06-D3(BJ)": 0.72, "rev-vdW-DF2": 0.64, "RPBE": 0.73, "ωB97M-V": 0.97}, "agreement": "The slab's 4 methods with dispersion span 0.37 eV, or 62% of r²SCAN+rVV10's value.", "zero_point_term_to_add_eV": {"r²SCAN+rVV10": -0.03}}, {"quantity": "saddle's energy from the gas", "definition": "The energy of the saddle less that of the reactants apart. It's negative where the saddle lies below the gas's level.", "eV": {"r²SCAN+rVV10": 0.31, "CCSD(T) on a cluster": 0.6, "HSE06-D3(BJ)": 0.29, "rev-vdW-DF2": 0.34, "RPBE": 0.9, "ωB97M-V": 0.71}, "agreement": "The slab's 4 methods with dispersion agree on the sign, and span 0.42 eV, or 135% of r²SCAN+rVV10's value. RPBE, without dispersion, has the same sign as r²SCAN+rVV10.", "zero_point_term_to_add_eV": {"r²SCAN+rVV10": 0.02}}, {"quantity": "reverse barrier", "definition": "The energy of the saddle less that of the path's end.", "eV": {"r²SCAN+rVV10": 2.73, "CCSD(T) on a cluster": 2.87, "HSE06-D3(BJ)": 2.82, "rev-vdW-DF2": 2.53, "RPBE": 2.55, "ωB97M-V": 2.96}, "agreement": "The slab's 4 methods with dispersion span 0.43 eV, or 16% of r²SCAN+rVV10's value.", "zero_point_term_to_add_eV": {"r²SCAN+rVV10": -0.1}}, {"quantity": "largest rise", "definition": "Each method's own largest rise from one state to a later one, between the reactants and the products, among the states that it calculated. In r²SCAN+rVV10 it's from the path's start to the saddle.", "eV": {"r²SCAN+rVV10": 0.6, "CCSD(T) on a cluster": 0.84, "HSE06-D3(BJ)": 0.72, "rev-vdW-DF2": 0.64, "RPBE": 0.9, "ωB97M-V": 0.97}, "agreement": "The slab's 4 methods with dispersion span 0.37 eV, or 62% of r²SCAN+rVV10's value.", "zero_point_term_to_add_eV": {"r²SCAN+rVV10": -0.03}}, {"quantity": "adsorption energy", "definition": "The energy of the path's start less that of the reactants apart. It's negative where the gas binds, before it reacts. Only places near the reacting sites were searched.", "eV": {"r²SCAN+rVV10": -0.29, "CCSD(T) on a cluster": -0.24, "HSE06-D3(BJ)": -0.43, "rev-vdW-DF2": -0.3, "RPBE": 0.18, "ωB97M-V": -0.26}, "agreement": "The slab's 4 methods with dispersion agree on the sign, and span 0.17 eV, or 59% of r²SCAN+rVV10's value. RPBE, without dispersion, has the opposite sign to r²SCAN+rVV10.", "zero_point_term_to_add_eV": {"r²SCAN+rVV10": 0.05}}, {"quantity": "reaction energy", "definition": "The energy of the path's end less that of the reactants apart. It's negative where the step releases energy. The product is the minimum in which this path ends, and may not be the lowest.", "eV": {"r²SCAN+rVV10": -2.43, "CCSD(T) on a cluster": -2.27, "HSE06-D3(BJ)": -2.53, "rev-vdW-DF2": -2.19, "RPBE": -1.64, "ωB97M-V": -2.25}, "agreement": "The slab's 4 methods with dispersion agree on the sign, and span 0.34 eV, or 14% of r²SCAN+rVV10's value. RPBE, without dispersion, has the same sign as r²SCAN+rVV10.", "zero_point_term_to_add_eV": {"r²SCAN+rVV10": 0.12}}], "rate_constants": {"about": "log₁₀ of rates in s⁻¹ over one saddle at one site, by harmonic transition-state theory. Each takes its method's energies, and r²SCAN+rVV10's quantum vibrations of the atoms that the zero-point terms cover, with those under 50 cm⁻¹ raised to that. The spread is that of the methods with dispersion. It isn't the whole error, since tunnelling, other paths, anharmonic motion and the other atoms' entropy are left out. None is given where a barrier is too low for the theory, or from a molecule that the method binds by under 3kT. They haven't been checked against measurements, and aren't rates of growth or etching.", "tables": [{"of": "From the gas over the saddle. It's for a free site and an ideal gas at 1 Torr, and holds while adsorbed molecules mostly desorb again. None is given where they would mostly fill the site.", "rates": [{"celsius": 1100, "log10_per_second": {"r²SCAN+rVV10": 1.3, "CCSD(T) on a cluster": 0.2, "HSE06-D3(BJ)": 1.3, "rev-vdW-DF2": 1.2, "RPBE": -0.9, "ωB97M-V": -0.2}, "spread_in_decades": 1.5}, {"celsius": 1350, "log10_per_second": {"r²SCAN+rVV10": 1.6, "CCSD(T) on a cluster": 0.7, "HSE06-D3(BJ)": 1.6, "rev-vdW-DF2": 1.5, "RPBE": -0.3, "ωB97M-V": 0.4}, "spread_in_decades": 1.2}, {"celsius": 1600, "log10_per_second": {"r²SCAN+rVV10": 1.8, "CCSD(T) on a cluster": 1.1, "HSE06-D3(BJ)": 1.9, "rev-vdW-DF2": 1.8, "RPBE": 0.2, "ωB97M-V": 0.8}, "spread_in_decades": 1.1}]}, {"of": "From the path's start over the saddle. The molecule can desorb instead, so this doesn't rank gases by how readily they react.", "rates": [{"celsius": 1100, "log10_per_second": {"r²SCAN+rVV10": null, "CCSD(T) on a cluster": null, "HSE06-D3(BJ)": 9.6, "rev-vdW-DF2": null, "RPBE": null, "ωB97M-V": null}}]}, {"of": "Backwards from the path's end over the saddle.", "rates": [{"celsius": 1100, "log10_per_second": {"r²SCAN+rVV10": 3.9, "CCSD(T) on a cluster": 3.4, "HSE06-D3(BJ)": 3.6, "rev-vdW-DF2": 4.6, "RPBE": 4.6, "ωB97M-V": 3.1}, "spread_in_decades": 1.5}, {"celsius": 1350, "log10_per_second": {"r²SCAN+rVV10": 5.4, "CCSD(T) on a cluster": 5.0, "HSE06-D3(BJ)": 5.2, "rev-vdW-DF2": 6.1, "RPBE": 6.0, "ωB97M-V": 4.7}, "spread_in_decades": 1.4}, {"celsius": 1600, "log10_per_second": {"r²SCAN+rVV10": 6.6, "CCSD(T) on a cluster": 6.2, "HSE06-D3(BJ)": 6.3, "rev-vdW-DF2": 7.1, "RPBE": 7.1, "ωB97M-V": 5.9}, "spread_in_decades": 1.2}]}]}, "states": {"about": "All of these are r²SCAN+rVV10's, unless a key names another method. An atom's number is its place in the cell, and a bonded neighbour is any atom within about 1.3 times the sum of the covalent radii, which at a saddle can be a mere contact. Energies count from the surface before the step, with any arriving gas far away. An imaginary wavenumber is from DFT's curvature along a direction that the optimiser's model gave, so its size is a lower limit. Stiff vibrations are the harmonic ones above 1300 cm⁻¹, of the atoms around the reacting bonds alone. Bader's charges are left out where their basins were doubtful, and on a slab with covalent bonds between like atoms, where their signs can mislead. Löwdin's are on another scale, and are too positive by the electrons that their orbitals miss, as their mean shows. A slab's gap and edges are those of the whole thin slab at its k-points, surface states and underside included, so they aren't the material's own. Those points omit Γ, so they can overstate even the slab's gap, and serve only to compare states. Where a molecule has no bound empty level, its LUMO is a state of its box. The dipole is the whole cell's, and is positive where its positive end is on top.", "in_order": [{"state": "the surface before the step", "is": "a minimum", "lengths_Å": {"C30–H223": 1.1}, "stiff_vibrations_per_cm": [2171, 2179, 3015], "bonded_neighbours_Å": {"C30": "H223 1.10, Si15 1.87, Si14 1.87, Si46 1.88", "H223": "C30 1.10"}, "loewdin_charges_e": {"C30": -0.95, "H223": 0.21, "mean of all atoms": 0.04}, "gap_eV": {"r²SCAN+rVV10": 3.36, "HSE06-D3(BJ)": 3.98}, "band_edges_from_the_vacuum_eV": {"r²SCAN+rVV10": {"highest_filled": -5.94, "lowest_empty": -2.58}, "HSE06-D3(BJ)": {"highest_filled": -6.33, "lowest_empty": -2.34}}, "dipole_e_Å": -2.38}, {"state": "the arriving gas", "is": "a molecule of SiH₂", "stiff_vibrations_per_cm": [2040, 2044], "bonded_neighbours_Å": {"Si225": "H227 1.52, H226 1.52"}, "loewdin_charges_e": {"Si225": 0.29, "mean of all atoms": 0.05}, "homo_lumo_gap_eV": {"r²SCAN+rVV10": 2.58, "HSE06-D3(BJ)": 3.01}}, {"state": "the path's start", "is": "a minimum", "energy_eV": -0.29, "lengths_Å": {"Si225–C30": 2.97, "Si225–H223": 2.04, "C30–H223": 1.13}, "stiff_vibrations_per_cm": [2033, 2061, 2196, 2208, 2589], "bonded_neighbours_Å": {"C30": "H223 1.13, Si14 1.89, Si15 1.89, Si46 1.91", "H223": "C30 1.13", "Si225": "H226 1.52, H227 1.52"}, "loewdin_charges_e": {"C30": -0.88, "H223": 0.14, "Si225": 0.22, "mean of all atoms": 0.04}, "gap_eV": {"r²SCAN+rVV10": 2.4, "HSE06-D3(BJ)": 3.16}, "dipole_e_Å": -2.43}, {"state": "the saddle", "is": "a saddle", "energy_eV": 0.31, "lengths_Å": {"Si225–C30": 2.35, "Si225–H223": 1.52, "C30–H223": 1.57}, "angles_deg": {"H223–C30–Si225": 40, "C30–H223–Si225": 99}, "imaginary_wavenumber_per_cm": 1113, "stiff_vibrations_per_cm": [2050, 2187, 2191, 2210, 2230], "bonded_neighbours_Å": {"C30": "Si15 1.88, Si14 1.88, Si46 1.92, Si225 2.35", "H223": "Si225 1.52", "Si225": "H227 1.48, H226 1.48, H223 1.52, C30 2.35"}, "loewdin_charges_e": {"C30": -0.85, "H223": 0.07, "Si225": 0.32, "mean of all atoms": 0.04}, "gap_eV": {"r²SCAN+rVV10": 2.86, "HSE06-D3(BJ)": 3.41}, "dipole_e_Å": -2.38}, {"state": "the path's end", "is": "a minimum", "energy_eV": -2.43, "lengths_Å": {"Si225–C30": 1.91, "Si225–H223": 1.47, "C30–H223": 2.93}, "stiff_vibrations_per_cm": [2168, 2187, 2212, 2216, 2290], "bonded_neighbours_Å": {"C30": "Si15 1.90, Si14 1.90, Si225 1.91, Si46 1.92", "H223": "Si225 1.47", "Si225": "H223 1.47, H227 1.48, H226 1.48, C30 1.91"}, "loewdin_charges_e": {"C30": -0.99, "H223": -0.09, "Si225": 0.68, "mean of all atoms": 0.04}, "gap_eV": {"r²SCAN+rVV10": 3.35, "HSE06-D3(BJ)": 3.97}, "dipole_e_Å": -2.43}]}, "structures": {"about": "Positions in Å of the reacting groups and the atoms that hold them, with the vacuum along +z. The slab is periodic in its plane, so two bonded atoms may be printed a cell apart. The minima and saddles are r²SCAN+rVV10's.", "the path's start": "Si14 3.06 8.76 12.76; Si15 6.17 8.77 12.77; C30 4.61 9.63 12.14; Si46 4.61 9.75 10.24; H223 4.55 10.71 12.47; Si225 4.75 11.77 14.21; H226 4.52 10.58 15.13; H227 6.25 11.52 14.17", "the saddle": "Si14 3.07 8.74 12.77; Si15 6.16 8.76 12.77; C30 4.61 9.65 12.20; Si46 4.62 9.76 10.28; H223 4.20 11.15 12.41; Si225 4.79 11.36 13.80; H226 4.25 10.46 14.85; H227 6.27 11.30 13.88", "the path's end": "Si14 3.08 8.75 12.76; Si15 6.16 8.74 12.75; C30 4.62 9.70 12.22; Si46 4.62 9.78 10.30; H223 4.34 12.50 13.04; Si225 4.75 11.15 13.46; H226 3.92 10.79 14.64; H227 6.15 11.27 13.94"}, "notes_on_the_results": {"doubts": ["One of the potential's lowest adsorbed complexes reacted as DFT relaxed it, by this step or another, so there may be a way with no barrier, or a deeper well before the saddle.", "The single point of the arriving gas has a force of 0.24 eV/Å, where the run that made its structure had 0.01."]}, "run_times": ["relaxations with the learned potential PET-MAD and D3(BJ) (224 atoms): 48 s on 8 vCPUs (AMD EPYC).", "search for the step's paths with the learned potential PET-MAD and D3(BJ) (227 atoms): 6,396 s on 16 vCPUs (AMD EPYC).", "r²SCAN+rVV10 relaxation in our DFT code, with the learned potential PET-MAD choosing the steps, 2 runs (224 to 227 atoms): 59 to 132 s each on 16 vCPUs (AMD EPYC).", "r²SCAN+rVV10 single point in our DFT code, with a search for lower electronic states, 5 runs (224 to 227 atoms): 115 to 192 s each on 16 vCPUs (AMD EPYC).", "r²SCAN+rVV10 relaxation of a molecule in our DFT code, with the learned potential PET-MAD choosing the steps (3 atoms): 16 s on 8 vCPUs (AMD EPYC).", "r²SCAN+rVV10 single point of a molecule in our DFT code, with a search for lower electronic states (3 atoms): 55 s on 8 vCPUs (AMD EPYC).", "r²SCAN+rVV10 search for saddles and their ends in our DFT code, with the learned potential PET-MAD choosing the steps (227 atoms): 780 s on 16 vCPUs (AMD EPYC).", "rev-vdW-DF2 single point of a molecule in our DFT code, with a search for lower electronic states (3 atoms): 14 s on 8 vCPUs (AMD EPYC).", "RPBE single point of a molecule in our DFT code, with a search for lower electronic states (3 atoms): 8 s on 8 vCPUs (AMD EPYC).", "HSE06-D3(BJ) single point of a molecule in our DFT code, with a search for lower electronic states (3 atoms): 20 s on 8 vCPUs (AMD EPYC).", "ωB97M-V single point of a molecule in our DFT code, with a search for lower electronic states (3 atoms): 45 s on 8 vCPUs (AMD EPYC).", "rev-vdW-DF2 single point in our DFT code, with a search for lower electronic states (224 atoms): 98 s on 16 vCPUs (AMD EPYC).", "RPBE single point in our DFT code, with a search for lower electronic states (224 atoms): 62 s on 16 vCPUs (AMD EPYC).", "HSE06-D3(BJ) single point in our DFT code, with a search for lower electronic states (224 atoms): 30 s on one H200.", "ωB97M-V single point in our DFT code, with a search for lower electronic states (224 atoms): 82 s on one H200.", "rev-vdW-DF2 single points on 3 structures in our DFT code, with a search for lower electronic states (227 atoms): 304 s on 16 vCPUs (AMD EPYC).", "RPBE single points on 3 structures in our DFT code, with a search for lower electronic states (227 atoms): 220 s on 16 vCPUs (AMD EPYC).", "HSE06-D3(BJ) single points on 3 structures in our DFT code, with a search for lower electronic states (227 atoms): 70 s on one H200.", "ωB97M-V single points on 3 structures in our DFT code, with a search for lower electronic states (227 atoms): 234 s on one H200.", "r²SCAN+rVV10 force constants by finite differences in our DFT code, 4 runs (224 to 227 atoms): 519 to 732 s each on 16 vCPUs (AMD EPYC).", "r²SCAN+rVV10 force constants by finite differences in our DFT code (3 atoms): 43 s on 8 vCPUs (AMD EPYC).", "single points of a molecule or a capped cluster in HSE06-D3(BJ), ωB97M-V, r²SCAN+rVV10, in a triple-zeta basis, in our DFT code, 5 runs (3 to 23 atoms): 4 to 23 s each on 8 vCPUs (AMD EPYC).", "CCSD(T) of a molecule or a capped cluster in a triple-zeta basis, with MP2 in a quadruple-zeta one, in our DFT code, 4 runs (20 to 23 atoms): 39 to 160 s each on 16 vCPUs (AMD EPYC).", "CCSD(T) of a molecule or a capped cluster in a triple-zeta basis, with MP2 in a quadruple-zeta one, in our DFT code (3 atoms): 5 s on 8 vCPUs (AMD EPYC)."]}